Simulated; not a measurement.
{"formula": "Ba2In2Ge", "space_group": "C2/m", "property": "electric field gradients and quadrupole couplings", "method": {"name": "r²SCAN", "program": "dft", "known_error": "In our tests on 74 crystals, 83 quadrupole couplings of various elements lay typically 10% from the measured ones, and within 25% four times in five, though small ones can be far off."}, "notes": ["The gradients are for atoms at rest. Vzz is the tensor's principal value of largest size. A coupling is the size of eQVzz/h, for the isotope's tabulated quadrupole moment Q (Stone, IAEA, INDC(NDS)-0833, 2021). A site's number counts its element's sites in the structure's order.", "Spin–orbit coupling is left out, which can move the gradients at and beside In. In our tests it moved some heavy elements' by next to nothing, and Bi's in Bi₂Se₃ by over half."], "caution": "Some of these results are doubtful; see the notes after them.", "values": {"sites": {"Ba1": {"Vzz_1e21_V_per_m2": -6.01, "asymmetry": 0.5, "isotope": "137Ba", "quadrupole_coupling_size_MHz": 34.3, "highest_NQR_line_MHz": 17.8}, "Ba2": {"Vzz_1e21_V_per_m2": 4.66, "asymmetry": 0.93, "isotope": "137Ba", "quadrupole_coupling_size_MHz": 26.6, "highest_NQR_line_MHz": 15.1}, "In1": {"Vzz_1e21_V_per_m2": -4.01, "asymmetry": 0.2, "Vzz_axis": "at 57° to its shortest bond (to Ge)", "isotope": "115In", "quadrupole_coupling_size_MHz": 74.9, "highest_NQR_line_MHz": 12.4}, "In2": {"Vzz_1e21_V_per_m2": -5.42, "asymmetry": 0.56, "Vzz_axis": "at 39° to its shortest bond (to Ge)", "isotope": "115In", "quadrupole_coupling_size_MHz": 101, "highest_NQR_line_MHz": 16.4}, "Ge": {"Vzz_1e21_V_per_m2": -6.14, "asymmetry": 0.24, "isotope": "73Ge", "quadrupole_coupling_size_MHz": 29.1, "highest_NQR_line_MHz": 4.83}}}, "structure": {"cell": {"a": 13.284, "b": 4.55, "c": 12.696, "beta": 112.81}, "sites": [["Ba", "4i", 0.0989, 0, 0.3959], ["Ba", "4i", 0.2884, 0, 0.8641], ["In", "4i", 0.0161, 0, 0.8976], ["In", "4i", 0.3752, 0, 0.375], ["Ge", "4i", 0.4212, 0, 0.1789]], "relaxed_in": "r²SCAN", "starting_structure": "a calculated one from the Alexandria database"}, "ground_state": {"method": "r²SCAN", "program": "dft", "energy_above_hull_meV_per_atom": 80, "magnetic_order": "none"}, "notes_on_the_results": {"notes": ["By Löwdin's projections, In1's p orbital along the axis of Vzz holds 0.73 electrons, and the two across it 0.70 each on average; In2's p orbital along the axis of Vzz holds 0.75 electrons, and the two across it 0.68 each on average. These counts move charge from anions to cations, so they compare only between sites with like neighbours, and to about 0.03 electron. In our tests an imbalance of under 0.2 electron followed the gradient poorly.", "At Ba1, Ba2 and Ge, a coarser mesh of k-points may change the gradient by up to a quarter, or by 0.04 × 10²¹ V/m² where it is small.", "Where the asymmetry is near 1, Vzz's sign and axis say little."]}, "run_times": {"this_property": ["r²SCAN single point with electric field gradients, 2 runs (10 atoms): 21 s (540 k-points) and 35 s (1,152 k-points) on 16 vCPUs.", "r²SCAN single point (10 atoms, 288 k-points): 18 s on 16 vCPUs (AMD EPYC).", "Together these used 20 vCPU-minutes."]}}